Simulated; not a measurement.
{"series": "The ions of ZnMe₂₋ₙ(NH2)ₙ, in the gas", "what_changes": "the number of Me ligands that NH2 replaces, n", "about": "These values are gathered from the members' own records, and the series may have further members that aren't given here. A pair of members is compared in the methods that have both. The methods disagree on it if two put it in opposite orders, each by more than any stated margin, and it's otherwise too close to tell if one is within that margin. Signs are counted likewise. A percentage is null where the mean size is within the margin. Agreement between methods doesn't show that they're right.", "quantities": [{"quantity": "the vertical ionisation energy, in eV", "methods_and_checks": ["Single points in PySCF, in a triple-zeta basis with diffuse functions (quadruple zeta for CCSD(T)), on ωB97X-D3(BJ) structures, with a shared spin–orbit shift and, unless the value is vertical, zero-point energy. A member may never have been made. The check that follows covers only the members that are marked as within it. On 58 measured vertical ionisation energies of main-group molecules (all closed-shell, and mostly halides, hydrides and organics), ωB97M-V is off by a mean of 0.14 eV (1.3%), which passes the limit of 3% that was set beforehand, as do its trends."], "members": [{"member": "ZnMe2", "note": "It's within the check.", "ωB97M-V": 9.5, "PBE0-D3(BJ)": 9.26, "r²SCAN-D4": 9.19, "B2GP-PLYP-D3(BJ)": 9.39, "CCSD(T)": 9.48}, {"member": "Zn(NH2)2", "ωB97M-V": 9.29, "PBE0-D3(BJ)": 8.85, "r²SCAN-D4": 8.63, "B2GP-PLYP-D3(BJ)": 9.25, "CCSD(T)": 9.31}], "agreement": {"margin": 0.05, "all methods": {"on_each_member's_sign": {"agree": 2, "disagree": 0}, "on_each_pair's_order": {"agree": 1, "disagree": 0}}, "PBE0-D3(BJ) against ωB97M-V": {"on_each_member's_sign": {"agree": 2, "disagree": 0}, "on_each_pair's_order": {"agree": 1, "disagree": 0}, "mean_difference": -0.34, "mean_absolute_difference_as_percent_of_the_mean_size": 3.6, "mean_absolute_difference_in_changes_between_members_as_percent_of_their_mean_size": 95.2}, "r²SCAN-D4 against ωB97M-V": {"on_each_member's_sign": {"agree": 2, "disagree": 0}, "on_each_pair's_order": {"agree": 1, "disagree": 0}, "mean_difference": -0.485, "mean_absolute_difference_as_percent_of_the_mean_size": 5.2, "mean_absolute_difference_in_changes_between_members_as_percent_of_their_mean_size": 166.7}, "B2GP-PLYP-D3(BJ) against ωB97M-V": {"on_each_member's_sign": {"agree": 2, "disagree": 0}, "on_each_pair's_order": {"agree": 1, "disagree": 0}, "mean_difference": -0.075, "mean_absolute_difference_as_percent_of_the_mean_size": 0.8, "mean_absolute_difference_in_changes_between_members_as_percent_of_their_mean_size": 33.3}, "CCSD(T) against ωB97M-V": {"on_each_member's_sign": {"agree": 2, "disagree": 0}, "on_each_pair's_order": {"agree": 1, "disagree": 0}, "mean_difference": 0.0, "mean_absolute_difference_as_percent_of_the_mean_size": 0.2, "mean_absolute_difference_in_changes_between_members_as_percent_of_their_mean_size": 19.0}}}, {"quantity": "the adiabatic ionisation energy, in eV", "methods_and_checks": ["Single points in PySCF, in a triple-zeta basis with diffuse functions (quadruple zeta for CCSD(T)), on ωB97X-D3(BJ) structures, with a shared spin–orbit shift and, unless the value is vertical, zero-point energy. A member may never have been made. Each ion has the lowest form that any start reached. Other isomers weren't searched for, and may lie lower. The check that follows covers only the members that are marked as within it. On 34 measured adiabatic ionisation energies of main-group molecules (mostly small hydrides, halides and alkyls, and none of Ga, In, Sn or Zn), ωB97M-V is off by a mean of 0.16 eV (1.6%), which passes the limit of 3% that was set beforehand, as do its trends."], "members": [{"member": "ZnMe2", "ωB97M-V": 9.04, "PBE0-D3(BJ)": 8.81, "r²SCAN-D4": 8.74, "B2GP-PLYP-D3(BJ)": 8.92, "CCSD(T)": 9.0}, {"member": "Zn(NH2)2", "ωB97M-V": 8.81, "PBE0-D3(BJ)": 8.38, "r²SCAN-D4": 8.15, "B2GP-PLYP-D3(BJ)": 8.66, "CCSD(T)": 8.81}], "agreement": {"margin": 0.05, "all methods": {"on_each_member's_sign": {"agree": 2, "disagree": 0}, "on_each_pair's_order": {"agree": 1, "disagree": 0}}, "PBE0-D3(BJ) against ωB97M-V": {"on_each_member's_sign": {"agree": 2, "disagree": 0}, "on_each_pair's_order": {"agree": 1, "disagree": 0}, "mean_difference": -0.33, "mean_absolute_difference_as_percent_of_the_mean_size": 3.7, "mean_absolute_difference_in_changes_between_members_as_percent_of_their_mean_size": 87.0}, "r²SCAN-D4 against ωB97M-V": {"on_each_member's_sign": {"agree": 2, "disagree": 0}, "on_each_pair's_order": {"agree": 1, "disagree": 0}, "mean_difference": -0.48, "mean_absolute_difference_as_percent_of_the_mean_size": 5.4, "mean_absolute_difference_in_changes_between_members_as_percent_of_their_mean_size": 156.5}, "B2GP-PLYP-D3(BJ) against ωB97M-V": {"on_each_member's_sign": {"agree": 2, "disagree": 0}, "on_each_pair's_order": {"agree": 1, "disagree": 0}, "mean_difference": -0.135, "mean_absolute_difference_as_percent_of_the_mean_size": 1.5, "mean_absolute_difference_in_changes_between_members_as_percent_of_their_mean_size": 13.0}, "CCSD(T) against ωB97M-V": {"on_each_member's_sign": {"agree": 2, "disagree": 0}, "on_each_pair's_order": {"agree": 1, "disagree": 0}, "mean_difference": -0.02, "mean_absolute_difference_as_percent_of_the_mean_size": 0.2, "mean_absolute_difference_in_changes_between_members_as_percent_of_their_mean_size": 17.4}}}, {"quantity": "the peak of the total cross section for ionisation by electrons, in Å²", "methods_and_checks": ["The binary-encounter-Bethe (BEB) model, on PySCF's Hartree–Fock orbitals with its threshold moved to DFT's ionisation energy, or on G₀W₀'s levels from ωB97X-D3(BJ). Both have core potentials beyond Ne. On 13 measured peak cross sections of main-group molecules (etchants, CO2 and halides of Si, Ga, Ge and Sn), BEB on Hartree–Fock's levels is off by a mean of 1.54 Å² (20.6%), and it misses the limits that were set beforehand (20% in values, 50% in their differences, and 85% of those with the right sign). On those 13, BEB on G₀W₀'s levels is off by 22.7%, and misses the limits too. On 7 more (alcohols, oxides of nitrogen and C2H2), which are too few to judge, the two are off by 12.5% and 20.6%, or 16.1% and 19.5% with a rough value for SiMe4."], "members": [{"member": "ZnMe2", "BEB on Hartree–Fock's levels": 9.07, "BEB on G₀W₀'s levels": 9.72}, {"member": "Zn(NH2)2", "BEB on Hartree–Fock's levels": 8.04, "BEB on G₀W₀'s levels": 8.55}], "agreement": {"BEB on G₀W₀'s levels against BEB on Hartree–Fock's levels": {"on_each_member's_sign": {"agree": 2, "disagree": 0}, "on_each_pair's_order": {"agree": 1, "disagree": 0}, "mean_difference": 0.58, "mean_absolute_difference_as_percent_of_the_mean_size": 6.8, "mean_absolute_difference_in_changes_between_members_as_percent_of_their_mean_size": 13.6}}}, {"quantity": "the mean static electronic polarisability, in Å³", "methods_and_checks": ["ωB97M-V without its VV10 term, in PySCF, with all electrons in x2c-TZVPPall and diffuse functions. The polarisability is the electronic part alone, from the dipole in small static fields. The check that follows covers only the members that are marked as within it. On 16 measured polarisabilities (of hydrides, halides, three metallocenes and OsO4), ωB97M-V is off by a mean of 0.31 Å³ (3.6%), which passes the limit of 6% that was set beforehand, as do its trends."], "members": [{"member": "ZnMe2", "ωB97M-V": 7.84}, {"member": "Zn(NH2)2", "ωB97M-V": 6.62}]}]}